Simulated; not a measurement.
{"property": "core-level binding energies and their shifts (XPS)", "surface": "bare C54-TiSi₂(001)", "species": "SiMe3F (fluorotrimethylsilane), after a reaction on the surface. It is split into C3H9Si (bonded to the surface's Si and Ti) and F (bonded to the surface's Ti). Within the adsorbate 1 Si–F bond opened.", "structure_from": "r²SCAN+rVV10 in our DFT code relaxed it, after a search with a learned potential. That search was for the whole adsorbate and met this product on the way, so other products may lie lower, and the barrier to it wasn't calculated. In that functional it lies at -1.33 eV from the clean slab and the free adsorbate.", "series": ["Core levels of the products of the adsorption of trimethylsilyl compounds, Me3SiX, on bare C54-TiSi₂(001), changing the group X", "Core levels of the products of the adsorption of SiMe3F on bare silicides and aluminides, changing the compound"], "slab": "The slab was cut from the bulk crystal, with 4 atomic layers. The lowest 2 are held at the bulk's places. Here its cell has 32 Ti, 65 Si, 3 C, 9 H and F in all, on 1.57 nm², which makes 0.64 of the added species per nm². This four-layer slab takes a slight (2×1) distortion, which is calculated and not a measured one. The clean face is metastable, as a rearranged form of a slab of 96 atoms lies about 1.1 eV lower in r²SCAN+rVV10.", "definition": "A binding energy is the energy that takes one electron out of that atom's core shell, with the other electrons relaxed and the nuclei held, as in the main line of an X-ray photoelectron spectrum (XPS). It counts from the Fermi level. For a shift from a gas, the clean face's work function is added. A shift is this line less the other, so that a positive one is a higher binding energy. Its initial-state part is the change in the depth of the shell's Kohn–Sham level without a hole, and its final-state part is the rest, which is negative where the hole is better screened. Satellites, multiplets and vibrations are left out.", "method": "Plane-wave PAW DFT in VASP 6.6.1, in r²SCAN, RPBE and PBEsol, all on that one structure, with a cutoff of 450 eV, real-space projectors, Gaussian smearing of 0.15 eV, a Γ-centred 3×3 mesh, and the Coulomb kernel cut off across the vacuum. The PAW files are Ti_sv, Si_GW, C, H and F. Each energy is the difference of two self-consistent total energies, with and without the hole (ΔSCF). The hole is spherical and has no spin, and the rest of the core is frozen. The runs have no spin. The electron goes to the Fermi level. Our own classical correction, for a charge and its mirror image with the calculated dipole, takes out the repulsion of the hole's periodic images. Charges are Bader's, from critic2, and count the hole's own. They're only a rough guide to a shift, since a hole makes its atom's basin swell, and the border between two atoms of one element moves easily. So a species' gain of Bader electrons overstates what the hole draws from the slab, most of all where its atom is bonded to the surface. A bond here is a distance within about 0.4 Å of the sum of two covalent radii. For H that is 0.3 Å, so a line's fragment may be named without an H that bridges to the surface.", "scale": "The calculation gives only differences, so each functional is made to match one measured line of each element, which no shift depends on: Si 2p3/2 at 107.1 eV in SiH4 gas (our estimate from the 107.3 eV that Ozaki et al., 2016 give for Si 2p, which we take for the doublet's centre); F 1s at 694.31 eV in HF gas (as given by Beach, 1985); C 1s at 290.84 eV in CH4 gas (as given by Wang and Chong, 2025); Ti 2p3/2 at 453.8 eV from the Fermi level in titanium (as given by the X-Ray Data Booklet).", "known_errors": "Our lab check was on faces of metals, clean and with atoms or small molecules. r²SCAN missed 19 measured shifts of the substrate's own top atoms by 0.07 eV on average, or 20% of their mean size (RPBE by 0.06 eV and PBEsol by 0.06 eV), and by 0.1 at most, and had the right sign in 15 of the 15 of 0.2 eV or more. It missed 34 binding energies by 0.20 eV on average, or 0.05% (RPBE by 0.26 eV and PBEsol by 0.27 eV), and by 0.7 at most. In a change of those from one species or surface to another it missed by 0.29 eV, or 23% of the changes' mean size. That met our own marks. It had no case like this one, with such a species on this sort of substrate, so these values' errors may be larger. The scale of Ti is set in a metallic crystal, and carries over to other materials less well. On such scales r²SCAN's binding energies of gases were off from measurements by -0.1 to +0.1 eV for Sn, -1.2 to -0.3 eV for Ti, -1.1 to -0.3 eV for Cr, +0.3 to +0.4 eV for Fe and +0.2 to +0.9 eV for Co (at most 0.3%), and no other element was tested. A distance between such a line and another element's has that error too, and shifts between like compounds should be surer. On the molecules by which we chose the PAW files, r²SCAN's shifts differed on average from those of all-electron PySCF, whose whole core relaxes, by 0.18 eV for Si (7%; 6 molecules; 0.11 eV in the final-state part alone), 0.03 eV for F (3%; 8 molecules; 0.01 eV in the final-state part alone), 0.05 eV for C (1%; 10 molecules; 0.03 eV in the final-state part alone) and 0.09 eV for Ti (3%; 3 molecules; 0.10 eV in the final-state part alone). In tests on Al, Cu or Ru, a line moved by 0.02 eV on average and 0.07 at most with the holes twice as far apart, at the same coverage (6 holes, in PBEsol); by 0.01 eV on average and 0.02 at most with a finer k-mesh (6 holes, in PBEsol); by 0.04 eV on average and 0.14 at most with a cutoff of 600 eV and exact projectors (6 holes, in r²SCAN). At the top of a tall species the holes' distance moved one by 0.11 eV. No thicker slab of a metal was tested. No shift of a surface species from a free molecule was checked against measurements, and such a one also has the error of the face's vacuum level. The lines are for this coverage, and include the field of the species in the other cells. In three PBEsol tests outside metals, a quarter of the coverage moved a line by 0.14 to 0.37 eV, or 14 to 27% of the species' change to the vacuum level. A line also depends on its structure: bonds 0.02 Å shorter moved one molecule's Hf 4f by 0.22 eV.", "substrate": {"about": "Its own lines are of a hole in a supercell of 108 atoms of the bulk crystal, at the slab's calculated lattice. The scales' crystals have lattices of their own, so even a pure metal's line can differ a little from the one that sets its scale.", "binding_energy_eV": {"Ti 2p3/2": {"r²SCAN": 453.35, "RPBE": 453.39, "PBEsol": 453.36}, "Si 2p3/2": {"r²SCAN": 98.97, "RPBE": 99.08, "PBEsol": 99.16}}, "clean_face's_work_function_eV": {"r²SCAN": 3.76, "RPBE": 3.66, "PBEsol": 3.84}, "work_function_with_the_species_in_r²SCAN_eV": 3.7}, "lines": [{"line": "Si 2p3/2", "atom": "Si1", "which_is": "Si in C3H9Si, bonded to 3 C, and to Si of the surface", "atoms_like_it_with_itself": 1, "bond_lengths_ang": {"C": [1.88, 1.88, 1.9], "surface Si": [2.36]}, "height_over_the_clean_face's_outermost_heavy_atom_ang": 2.4, "binding_energy_eV": {"r²SCAN": 100.05, "RPBE": 100.05, "PBEsol": 100.08}, "shifts": [{"from": "the substrate's own line", "eV": {"r²SCAN": 1.07, "RPBE": 0.97, "PBEsol": 0.92}, "initial-state_part_in_r²SCAN_eV": 0.11, "final-state_part_in_r²SCAN_eV": 0.96}, {"from": "free SiMe3F's Si bonded to F and 3 C", "eV": {"r²SCAN": -3.25, "RPBE": -3.24, "PBEsol": -3.09}, "initial-state_part_in_r²SCAN_eV": -0.31, "final-state_part_in_r²SCAN_eV": -2.94}], "in_r²SCAN": {"bader_charge_without_and_with_the_hole_e": [2.0, 0.98], "species'_gain_of_bader_electrons_with_the_hole": 0.93, "correction_for_the_hole's_images_already_included_eV": -0.03}}, {"line": "F 1s", "atom": "F2", "which_is": "F, bonded to Ti of the surface", "atoms_like_it_with_itself": 1, "bond_lengths_ang": {"surface Ti": [1.81]}, "height_over_the_clean_face's_outermost_heavy_atom_ang": 1.9, "binding_energy_eV": {"r²SCAN": 683.83, "RPBE": 683.78, "PBEsol": 683.88}, "shifts": [{"from": "free SiMe3F's F bonded to Si", "eV": {"r²SCAN": -4.27, "RPBE": -4.28, "PBEsol": -4.12}, "initial-state_part_in_r²SCAN_eV": -0.63, "final-state_part_in_r²SCAN_eV": -3.64}], "in_r²SCAN": {"bader_charge_without_and_with_the_hole_e": [-0.69, -0.01], "species'_gain_of_bader_electrons_with_the_hole": 0.38, "correction_for_the_hole's_images_already_included_eV": -0.01}}, {"line": "C 1s", "atom": "C3", "which_is": "C in C3H9Si, bonded to 3 H and Si, and to Ti of the surface", "atoms_like_it_with_itself": 1, "bond_lengths_ang": {"H": [1.09, 1.1, 1.1], "Si": [1.9], "surface Ti": [2.7]}, "height_over_the_clean_face's_outermost_heavy_atom_ang": 2.7, "binding_energy_eV": {"r²SCAN": 284.59, "RPBE": 284.56, "PBEsol": 284.57}, "shifts": [{"from": "free SiMe3F's C bonded to 3 H and Si", "eV": {"r²SCAN": -1.78, "RPBE": -1.88, "PBEsol": -1.77}, "initial-state_part_in_r²SCAN_eV": 0.78, "final-state_part_in_r²SCAN_eV": -2.56}], "in_r²SCAN": {"bader_charge_without_and_with_the_hole_e": [-0.77, -1.44], "species'_gain_of_bader_electrons_with_the_hole": 0.64, "correction_for_the_hole's_images_already_included_eV": -0.03}}, {"line": "C 1s", "atom": "C4", "which_is": "C in C3H9Si, bonded to 3 H and Si", "atoms_like_it_with_itself": 2, "bond_lengths_ang": {"H": [1.09, 1.09, 1.09], "Si": [1.88]}, "height_over_the_clean_face's_outermost_heavy_atom_ang": 3.4, "binding_energy_eV": {"r²SCAN": 284.44, "RPBE": 284.44, "PBEsol": 284.42}, "shifts": [{"from": "free SiMe3F's C bonded to 3 H and Si", "eV": {"r²SCAN": -1.93, "RPBE": -1.99, "PBEsol": -1.92}, "initial-state_part_in_r²SCAN_eV": 0.2, "final-state_part_in_r²SCAN_eV": -2.13}], "in_r²SCAN": {"bader_charge_without_and_with_the_hole_e": [-0.75, -1.41], "species'_gain_of_bader_electrons_with_the_hole": 0.67, "range_of_the_like_atoms'_initial-state_shifts_from_this_one_eV": [0.0, 0.19], "correction_for_the_hole's_images_already_included_eV": -0.07}}, {"line": "Ti 2p3/2", "atom": "Ti5", "which_is": "surface Ti bonded to 8 Si, and to F of the species", "atoms_like_it_with_itself": 1, "bond_lengths_ang": {"Si": "2.66 to 2.95", "species F": [1.81]}, "height_over_the_clean_face's_outermost_heavy_atom_ang": 0.1, "binding_energy_eV": {"r²SCAN": 454.51, "RPBE": 454.47, "PBEsol": 454.44}, "shifts": [{"from": "the substrate's own line", "eV": {"r²SCAN": 1.16, "RPBE": 1.08, "PBEsol": 1.08}, "initial-state_part_in_r²SCAN_eV": 1.39, "final-state_part_in_r²SCAN_eV": -0.23}], "in_r²SCAN": {"bader_charge_without_and_with_the_hole_e": [1.5, 1.08], "correction_for_the_hole's_images_already_included_eV": 0.0}}, {"line": "Si 2p3/2", "atom": "Si6", "which_is": "surface Si bonded to 2 Si and 4 Ti, and to Si of the species", "atoms_like_it_with_itself": 1, "bond_lengths_ang": {"Si": [2.58, 2.59], "Ti": [2.68, 2.69, 2.75, 2.97], "species Si": [2.36]}, "height_over_the_clean_face's_outermost_heavy_atom_ang": 0.1, "binding_energy_eV": {"r²SCAN": 99.05, "RPBE": 99.17, "PBEsol": 99.26}, "shifts": [{"from": "the substrate's own line", "eV": {"r²SCAN": 0.08, "RPBE": 0.09, "PBEsol": 0.1}, "initial-state_part_in_r²SCAN_eV": 0.09, "final-state_part_in_r²SCAN_eV": -0.01}], "in_r²SCAN": {"bader_charge_without_and_with_the_hole_e": [-0.47, -1.31], "correction_for_the_hole's_images_already_included_eV": 0.0}}, {"line": "Ti 2p3/2", "atom": "Ti7", "which_is": "surface Ti bonded to 8 Si, and to C of the species", "atoms_like_it_with_itself": 1, "bond_lengths_ang": {"Si": "2.56 to 2.97", "species C": [2.7]}, "height_over_the_clean_face's_outermost_heavy_atom_ang": 0.0, "binding_energy_eV": {"r²SCAN": 453.91, "RPBE": 453.91, "PBEsol": 453.88}, "shifts": [{"from": "the substrate's own line", "eV": {"r²SCAN": 0.56, "RPBE": 0.51, "PBEsol": 0.52}, "initial-state_part_in_r²SCAN_eV": 0.97, "final-state_part_in_r²SCAN_eV": -0.41}], "in_r²SCAN": {"bader_charge_without_and_with_the_hole_e": [1.26, 0.86], "correction_for_the_hole's_images_already_included_eV": 0.0}}], "agreement_of_the_functionals": {"shifts_whose_sign_they_agree_on": 7, "shifts_whose_sign_they_disagree_on": 0, "other_shifts_within_0.1_eV_of_zero_in_one_or_more": 1, "their_mean_span": "0.10 eV, or 6% of the shifts' mean size"}, "clean_face's_top_atoms'_binding_energies_in_r²SCAN_eV": ["Si bonded to 2 Si and 4 Ti, 0.1 Å deep: 99.04", "Ti bonded to 8 Si, 0.1 Å deep: 453.74", "Ti bonded to 10 Si, 2.2 Å deep: 453.35", "Ti bonded to 10 Si, 2.1 Å deep: 453.68", "Si bonded to 2 Si and 5 Ti, 2.2 Å deep: 99.11"], "structure": {"about": "In Å, with z along the outward normal. The atoms with lines are numbered, and the rest of the species and the slab's nearest atoms follow.", "cell_ang": [[12.547, 0.0, 0.0], [-1.763, 12.492, 0.0], [0.0, 0.0, 21.0]], "atoms": ["Si1 0.00 0.00 0.00", "F2 -5.24 1.39 -0.49", "C3 -1.23 -1.43 0.23", "C4 -0.67 1.47 0.95", "Ti5 -5.32 1.41 -2.29", "Si6 0.07 0.59 -2.28", "Ti7 -1.76 -1.75 -2.40", "H -0.02 2.35 0.82", "H -0.72 1.26 2.02", "H -1.68 1.73 0.62", "H -2.24 -1.17 -0.14", "H -0.89 -2.39 -0.20", "H -1.39 -1.65 1.29", "C 1.68 -0.49 0.71", "H 2.06 -1.42 0.28", "H 1.62 -0.63 1.79", "H 2.41 0.30 0.53", "Si -1.29 -3.02 -4.57", "Si -2.49 0.78 -2.53", "Si 1.74 2.57 -2.43", "Si -2.25 -0.41 -4.61", "Si -0.41 1.72 -4.61", "Si -4.86 0.11 -4.57", "Si -6.20 3.91 -2.51", "Ti -0.94 3.06 -2.51", "Si -3.57 -3.72 -2.47", "Ti 0.48 -0.87 -4.50", "Si -5.80 2.72 -4.60", "Si -4.42 -1.24 -2.46", "Ti 2.73 -0.08 -2.53", "Si -7.03 -0.76 -2.54", "Si -0.89 -4.41 -2.43", "Si 1.01 -2.41 -2.56", "Si -3.63 3.72 -2.55", "Si -8.17 2.09 -2.51", "Si 2.22 1.25 -4.60", "Ti -3.10 2.22 -4.56", "Ti -4.02 -2.47 -4.65", "Ti -7.60 0.67 -4.57", "Si 3.55 -2.56 -2.49"]}, "run_times": ["the ground state of a slab in VASP, in PBEsol and then RPBE and then r²SCAN (110 atoms): 3,831 s on 16 vCPUs (AMD EPYC).", "a core hole of a slab in VASP, in PBEsol and then RPBE and then r²SCAN, 7 runs (110 atoms): 2,726 to 6,532 s each on 16 vCPUs (AMD EPYC, Intel Xeon)."]}